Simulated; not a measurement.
{"formula": "Mn3Co4Si", "space_group": "I4/mmm", "property": "surface energy and work function", "of": {"face": "(1 0 1)", "terminations": ["half a plane of Co, with Si at 0.46 Å beneath it as cut", "half a plane of Co, with Mn at 0.47 Å, Co at 0.96 Å, Mn at 1.42 Å, Co at 1.88 Å and Mn at 2.36 Å beneath it as cut"]}, "method": {"name": "r²SCAN on a slab", "program": "dft", "known_error": "In our r²SCAN tests on four faces of Fe and Ni, work functions were 0.25 to 1.0 eV too low, and Fe's mean surface energy matched measurement; other magnets' are untested."}, "notes": ["The slab was started in the crystal's magnetic order, and no other was tried at the face.", "The surface stress is rough: in our test on one face of a metal, it went from 0.8 to 1.9 N/m with the mesh and the thickness.", "The moments are sizes, for each element's outermost atoms, however deep those lie. Each is within a sphere whose radius is about 0.4 of its atom's shortest bond, so a change in that bond at the face changes the value by that alone.", "The cut leaves half of one plane on each side, and a face that ends in a whole plane can have very different values.", "The cut breaks 29.4 Mn–Co (2.42 to 2.47 Å), 21.0 Co–Co (2.76 to 2.88 Å), 12.6 Co–Si (2.42 Å), 12.6 Mn–Si (2.80 to 2.81 Å) and 8.4 Mn–Mn (2.81 Å) bonds per nm², for the two new faces together.", "The slab's two sides differ, so its energy and stress are their means, and any pair of numbers is in the order of the terminations.", "The slab is bare and stoichiometric. A learned potential (PET-OMat) chose its cut and starting positions, from which r²SCAN relaxed it, with its middle held. A reconstruction may have been missed, and no other thickness was tried.", "The remaining notes are on the crystal's structure and ground state.", "r²SCAN puts the magnetic metals Cr, Fe and Co too low in energy beside many of their compounds, so one that has been made can seem unstable, most of all where that element is among its competing phases.", "r²SCAN can give a metal moments that are too large, or that the real one lacks, and can choose the wrong order.", "r²SCAN's large moments on Mn made several metals' volumes over 5% too large in our tests."], "values": {"mean_surface_energy_J_per_m2": 2.7, "work_function_eV": [4.51, 4.05], "mean_tensile_surface_stress_averaged_over_directions_N_per_m": -0.2, "outer_atoms_move_out_from_slab_middle_A": [{"Co": -0.11}, {"Co": -0.16}], "moment_within_spheres_of_topmost_atoms_μB": [{"Co": 1.78, "Mn": 3.5}, {"Co": 2.0, "Mn": 3.81}], "their_moment_within_spheres_in_the_crystal_μB": [{"Co": 1.11, "Mn": 3.12}, {"Co": 1.11, "Mn": 3.12}]}, "structure": {"cell": {"a": 3.98, "c": 11.289}, "sites": [["Mn", "2a", 0, 0, 0], ["Mn", "4e", 0, 0, 0.2517], ["Co", "8g", 0, 0.5, 0.1223], ["Si", "2b", 0, 0, 0.5]], "relaxed_in": "r²SCAN", "starting_structure": "a calculated one from the Alexandria database", "slab": {"atoms": 48, "thickness_A": 11.3, "surface_cell": {"a": 6.31, "b": 7.96, "gamma": 71.6}}}, "ground_state": {"method": "r²SCAN", "program": "dft", "energy_above_hull_meV_per_atom": 40, "magnetic_order": "ferromagnetic"}, "notes_on_the_results": {"notes": ["Another cut of this face gives 2.68 J/m², as the mean of its two sides.", "Another cut of this face gives 2.6 J/m²."]}, "run_times": {"this_property": ["The learned potential PET-OMat, first guess at the structure, which DFT may not use (8 atoms): 9 s on 4 vCPUs (Intel Xeon).", "The learned potential PET-OMat, screening and relaxations of candidate slabs, 4 runs (at most 96 atoms): from 34 s (1 face) to 2.1 min (14 faces) on 16 vCPUs (AMD EPYC), summing to 4.1 min.", "r²SCAN relaxation in a fixed cell (48 atoms, 49 k-points, spin-polarised, cell with vacuum, 8 steps): 4.2 min on 16 vCPUs (Intel Xeon).", "r²SCAN relaxation in a fixed cell, 2 runs (spin-polarised, cell with vacuum): 5 s (16 atoms, 100 k-points, 7 steps) and 11 s (24 atoms, 60 k-points, 6 steps) on one H100 GPU.", "r²SCAN single point, 2 runs (spin-polarised): 1.7 min (8 atoms, 3,300 k-points) and 3.4 min (48 atoms, 100 k-points, cell with vacuum) on 16 vCPUs.", "r²SCAN single point, 3 runs (spin-polarised): from 81 s (8 atoms, 2,352 k-points) to 3.0 min (8 atoms, 3,528 k-points) on 4 vCPUs (Intel Xeon 6975P-C), summing to 6.0 min.", "r²SCAN single point (24 atoms, 196 k-points, spin-polarised, cell with vacuum): 9 s on one H100 GPU.", "r²SCAN relaxation in a fixed cell, 3 runs (spin-polarised, cell with vacuum): from 41 s (16 atoms, 100 k-points, 7 steps) to 9.3 min (48 atoms, 30 k-points, 10 steps) on 16 vCPUs (AMD EPYC), summing to 14 min.", "r²SCAN single point, 5 runs (spin-polarised): from 34 s (16 atoms, 196 k-points, cell with vacuum) to 4.6 min (48 atoms, 63 k-points, cell with vacuum) on 16 vCPUs (AMD EPYC), summing to 11 min.", "Together these used 11 vCPU-hours and 26 s of an H100.", "These runs were for 6 cuts of its faces together."]}}